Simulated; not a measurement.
{"formula": "ScInSeS", "space_group": "R3m", "property": "second-order optical susceptibility", "method": {"name": "r²SCAN perturbation theory to third order, for the electrons at low frequency with the ions held", "program": "The DFT code, with our own scripts for the figures over directions", "known_error": "In our tests on CdTe, ZnGeP₂, GaAs and ZnO, whose gaps in r²SCAN are under 1.5 eV, the largest entries were 1.2, 1.2, 1.35 and 3.2 times those measured with infrared light (ZnO's by Zu et al., arXiv:2304.14532), and a smaller entry was far rougher."}, "notes": ["The response has local fields but no excitons, and keeps r²SCAN's own gap, which is about 0.6 eV on its k-mesh, though a mesh can miss the band edges.", "d is half of χ⁽²⁾, in Voigt's notation with x along a and z along c. Symmetry, and Kleinman's at low frequency, gives the entries that aren't listed, and all change sign in the inverted crystal.", "A powder's d is Kurtz and Perry's root mean square over orientations, which ignores phase matching. The largest d is a size, without its sign."], "values": {"powder_d_pm_per_V": 32.2, "largest_d_with_pump_and_harmonic_polarised_alike_pm_per_V": 67.4, "light_polarised_for_that_d": "along c", "d_pm_per_V": {"d33": -67.4, "d22": 24.2, "d31": 5.42}, "refractive_indices_for_light_polarised": {"across c": 3.137, "along c": 3.232}, "miller_ratio_pm_per_V": 0.044}, "structure": {"cell": {"a": 3.826, "c": 23.151}, "sites": [["Sc", "3a", 0, 0, 0], ["In", "3a", 0, 0, 0.1696], ["Se", "3a", 0, 0, 0.5954], ["S", "3a", 0, 0, 0.3896]], "relaxed_in": "r²SCAN", "starting_structure": "a calculated one from the Alexandria database"}, "ground_state": {"method": "r²SCAN", "program": "dft", "energy_above_hull_meV_per_atom": 78, "magnetic_order": "none"}, "notes_on_the_results": {"notes": ["Miller's ratio is the powder's d over the cube of the mean linear susceptibility. The run bounds its own numerical error at 0.07 pm/V in an entry of d.", "The remaining notes are on the crystal's structure and ground state.", "At its size, the gap in r²SCAN is typically 20 to 40% too narrow, by our tests, and can be under half the real one."]}, "run_times": {"this_property": ["r²SCAN DFPT Raman tensors and χ⁽²⁾ with their ground state (4 atoms, 6×6×6 k-mesh, 12×12×12 k-mesh for the density and further k-points of its own for the field's response): 2.0 min on 16 vCPUs (Intel Xeon)."]}}